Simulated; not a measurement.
{"formula": "Li2CaUSe4", "space_group": "P2/m", "property": "effective masses", "method": {"name": "r²SCAN without spin–orbit coupling or phonons, as the bare bands' conductivity masses, averaged over each edge's carriers at 300 K", "program": "The DFT code and BoltzTraP2 26.3.1"}, "notes": ["A carrier's mass is the harmonic mean over directions.", "The distance to the next band is the least at one k-point, among the states within 0.1 eV of the edge.", "The moments are held in their order, which a real crystal may have lost at 300 K. Another order, even of nearly the same energy, can halve or double a heavy mass.", "Values are capped at 50 mₑ. A heavier mass is only rough, and the interpolation's noise can make it far too light.", "In reality an actinide's 5f bands are much changed by spin–orbit coupling and by correlation, which are left out, so the figures for any edge that is made of them are only a rough guide.", "The remaining notes are on the crystal's structure and ground state.", "A partly filled 5f shell has several states in r²SCAN, and a calculation can end in one that is up to 0.1 eV per atom above the lowest, with another gap and another ranking of the magnetic orders.", "The ground state's moments on uranium are the spins alone, without the orbital moments that spin–orbit coupling brings. The real moments on uranium, and their order, may be quite different, or they may vanish.", "r²SCAN puts the filled 5f levels of uranium too high and the empty ones too low, so the real gap may be much wider than r²SCAN's.", "r²SCAN can choose the wrong magnetic order, or give one to a crystal that really has none."], "caution": "Some of these results are doubtful; see the notes after them.", "values": {"electron_mass_mₑ": 3.1, "electron_masses_by_direction_mₑ": {"along c": 2.0, "along b": 2.3, "normal to the bc plane": "over 50"}, "electron_density_of_states_mass_mₑ": 3.1, "effective_density_of_conduction_states_at_300_K_per_cm3": 1.4e+20, "distance_to_the_next_conduction_band_of_its_spin_eV": 0.25, "hole_mass_mₑ": 1.9, "hole_masses_by_direction_mₑ": {"along b": 0.67, "along c": 8.3, "normal to the bc plane": "over 50"}, "hole_density_of_states_mass_mₑ": 3.4, "effective_density_of_valence_states_at_300_K_per_cm3": 1.6e+20, "distance_to_the_next_valence_band_of_its_spin_eV": 0.37}, "structure": {"cell": {"a": 6.86, "b": 4.152, "c": 7.112, "beta": 109.73}, "sites": [["Li", "1a", 0, 0, 0], ["Li", "1f", 0, 0.5, 0.5], ["Ca", "1e", 0.5, 0.5, 0], ["U", "1g", 0.5, 0, 0.5], ["Se", "2m", 0.2495, 0, 0.7374], ["Se", "2n", 0.2448, 0.5, 0.256]], "relaxed_in": "r²SCAN", "starting_structure": "a calculated one from the Alexandria database"}, "ground_state": {"method": "r²SCAN", "program": "dft", "energy_above_hull_meV_per_atom": 17, "magnetic_order": "antiferromagnetic"}, "notes_on_the_results": {"notes": ["Electrons: 1.97 mₑ along c, 2.26 along b and 70 normal to the bc plane, with a harmonic mean of 3.11. Their density-of-states mass, with all bands and valleys, is 3.07 mₑ. At the edge's own wavevector, the next band of its spin lies 0.31 eV higher. Among the states within 0.1 eV of the edge, that vertical distance falls to about 0.25 eV.", "Holes: 0.67 mₑ along b, 8.32 along c and 16000 normal to the bc plane, with a harmonic mean of 1.85. Their density-of-states mass, with all bands and valleys, is 3.39 mₑ. At the edge's own wavevector, the next band of its spin lies 0.46 eV lower. Among the states within 0.1 eV of the edge, that vertical distance falls to about 0.37 eV.", "The gap of these bands, 0.47 eV, is well under HSE06's, 2.28, so their edges may be other states than the real ones, or have other shapes.", "The magnetic cell is twice as large as the crystal's primitive cell. That folds the bands, so the next band can be the same one, brought from another wavevector."], "on_the_method": {"known_error": "We have no test on magnets or on bands as narrow as its electrons', whose masses depend strongly on the functional, and whose real carriers often hop as small polarons."}}, "run_times": {"this_property": ["r²SCAN single point with band energies, 5 runs (16 atoms, 120 k-points, spin-polarised): from 47 s (bands at 46 k-points) to 5.0 min (bands at 320 k-points) on 16 vCPUs (Intel Xeon), summing to 12 min.", "BoltzTraP2, band interpolation and Boltzmann transport (16 atoms, 10 bands, 524 irreducible k-points): 5 s on 4 vCPUs (AMD EPYC).", "Together these used 3.2 vCPU-hours."]}}